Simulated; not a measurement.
{"formula": "BaGeV2O8", "space_group": "P-3", "property": "band gap", "method": {"name": "HSE06, without phonons or spin–orbit coupling, but for the values that name the coupling", "program": "dft"}, "notes": ["HSE06's band edges were sought on its k-mesh, at points where the ground state's bands lie at or near their edges, and where its own levels pointed to a narrower gap. So a place that symmetry doesn't fix is usually taken from those bands, and is only rough.", "Coordinates of k are in the reciprocal axes of the conventional cell."], "structure": {"cell": {"a": 5.218, "c": 7.249}, "sites": [["Ba", "1a", 0, 0, 0], ["Ge", "1b", 0, 0, 0.5], ["V", "2d", "1/3", "2/3", 0.2788], ["O", "2d", "1/3", "2/3", 0.0511], ["O", "6g", 0.0682, 0.3138, 0.3438]], "relaxed_in": "r²SCAN", "starting_structure": "a calculated one from the Alexandria database"}, "values": {"band_gap_eV": 4.8, "gap_type": "indirect", "valence_top_at": "M", "conduction_bottom_at": "near k = (0.65, −0.32, 0.26)", "least_direct_gap_eV": 4.93, "least_direct_gap_at": "M", "band_gap_with_spin_orbit_eV": 4.8}, "ground_state": {"method": "r²SCAN", "program": "dft", "energy_above_hull_meV_per_atom": 0, "band_gap_eV": 3.62, "magnetic_order": "none"}, "notes_on_the_results": {"notes": ["Spin–orbit coupling doesn't change the gap in r²SCAN on this structure, and so is taken not to change HSE06's."], "on_the_method": {"known_error": "In our tests on 35 oxides of early transition metals to which it gave over 4 eV, HSE06's gap was always wider than the measured one, mostly an edge of absorption, by 1.0 eV on average."}}, "run_times": {"this_property": ["HSE06 single point with band energies (12 atoms, 36 k-points, bands at 3 k-points): 16 s on 16 vCPUs (AMD EPYC).", "r²SCAN+SOC single point with band energies (12 atoms, 72 k-points, with a search for the band edges over many further k-points): 10 s on 16 vCPUs (AMD EPYC).", "Together these used 6.9 vCPU-minutes.", "Of these, the runs added for a study of the band edges with spin–orbit coupling (methods run: r²SCAN+SOC) used 2.7 vCPU-minutes.", "A calculation may also rest on runs that weren't added for it."]}}